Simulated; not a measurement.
{"formula": "Li2PbSnCl6", "space_group": "R3", "property": "orbital make-up of the electronic states", "method": {"name": "r²SCAN+rVV10, with Löwdin's projections of the states", "program": "our DFT code", "known_error": "In our tests on 61 crystals, our DFT code and VASP agreed within 0.05 eV on a centre and 1 point on a share nine times in ten, but another choice of orbitals often changes a share by 10 to 60% of itself, and typically moves a centre by 0.1 eV, or by 0.3 for an early metal's d and 0.7 for a metal's p."}, "notes": ["Our DFT code projects the states on free atoms' orbitals, made orthogonal by Löwdin's method, and our own script averages over energy, so counts and shares are approximate.", "A shell's centre is the mean energy of the middle 80% of its filled states, over all its element's atoms, and its marks are the means around their 10% and 90% points. Its count includes its share of the bonds, so a formally empty shell has one too.", "Energies are from the valence-band top, and states are counted down to −17 eV. A shell may have gaps between its marks, so its centre is a mean and needn't be a level. Weight in a distant band can pull a mark far out, and the centre too.", "The shares of the highest filled and the lowest empty state are means over any states that are degenerate with them. Those within 0.3 eV can differ, since a flatter band nearby can outweigh that state.", "The rest of the states lies in shells that aren't named, such as most elements' outer s, or in no orbital, as between the atoms. Most metals' empty p shells aren't projected on, so their neighbours' counts and shares take in part of that weight.", "These states are calculated without spin–orbit coupling, which would split Pb 6p and Sn 5p.", "The remaining notes are on the crystal's structure and ground state.", "Without spin–orbit coupling, the gap in r²SCAN+rVV10 of a halide of Tl or Pb is typically about 10% too narrow.", "With spin–orbit coupling a gap in r²SCAN+rVV10 is usually too narrow, so it needn't be nearer the real one than the gap without."], "values": {"filled_shells": {"Pb 6s": {"electrons_per_atom": 1.9, "centre_eV": -6.31, "lower_mark_eV": -7.5, "upper_mark_eV": -0.9}, "Pb 6p": {"electrons_per_atom": 1.2, "centre_eV": null, "lower_mark_eV": null, "upper_mark_eV": -1.8}, "Sn 5s": {"electrons_per_atom": 1.9, "centre_eV": -4.17, "lower_mark_eV": -6.8, "upper_mark_eV": -0.1}, "Sn 5p": {"electrons_per_atom": 1.3, "centre_eV": null, "lower_mark_eV": null, "upper_mark_eV": -1.4}, "Cl 3p": {"electrons_per_atom": 5.6, "centre_eV": -2.18, "lower_mark_eV": -3.7, "upper_mark_eV": -1.0}}, "shares_within_0.3_eV_of_the_valence_band_top_percent": {"Cl 3p": 67, "Sn 5s": 28, "Sn 5p": 3, "Pb 6p": 1, "the rest": 2}, "shares_within_0.3_eV_of_the_conduction_band_bottom_percent": {"Pb 6p": 45, "Sn 5p": 31, "Cl 3p": 11, "the rest": 12}, "shares_of_the_highest_filled_state_percent": {"Cl 3p": 67, "Sn 5s": 29, "Sn 5p": 2, "the rest": 1}, "shares_of_the_lowest_empty_state_percent": {"Pb 6p": 42, "Sn 5p": 34, "Cl 3p": 11, "the rest": 13}}, "structure": {"cell": {"a": 6.884, "c": 17.354}, "sites": [["Li", "3a", 0, 0, 0], ["Li", "3a", 0, 0, 0.4933], ["Pb", "3a", 0, 0, 0.2042], ["Sn", "3a", 0, 0, 0.699], ["Cl", "9b", 0.0088, 0.4168, 0.7581], ["Cl", "9b", 0.0132, 0.5929, 0.2601]], "relaxed_in": "r²SCAN+rVV10", "starting_structure": "a calculated one from the Alexandria database"}, "ground_state": {"method": "r²SCAN+rVV10", "program": "our DFT code", "energy_above_hull_meV_per_atom": 31, "magnetic_order": "none"}, "notes_on_the_results": {"notes": ["Part of Pb 6p lies far down, among the s bands, which pull its lower mark down to −14.4 eV, and can pull its centre too, which comes out at −4.40 eV, so neither is given as a value.", "Part of Sn 5p lies far down, among the s bands, which pull its lower mark down to −14.5 eV, and can pull its centre too, which comes out at −4.33 eV, so neither is given as a value."]}, "run_times": {"this_property": ["Our DFT code, r²SCAN+rVV10 single point with density of states (10 atoms, 5×5×5 k-mesh, 10×10×10 k-mesh for the density of states): 23 s on 16 vCPUs (Intel Xeon)."]}}